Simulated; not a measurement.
{"formula": "Ca3Ni2Si7", "space_group": "Cmmm", "property": "Bader charges", "method": {"name": "r²SCAN, with Bader's analysis of the density", "program": "our DFT code", "known_error": "In our tests on over 100 crystals, our DFT code's and VASP's mean charges of an element differed by 0.01 e in the median, and by about 0.3 e at most, in perchlorates, where our DFT code's match a calculation with all the electrons."}, "notes": ["Sites are numbered by element in the order of the structure's list, and are given only where an element's atoms differ by 0.05 e or more.", "A Bader charge is not an oxidation state: in a salt it's usually smaller, and in an alloy it also counts how the atoms share the space.", "Our own script averages the atoms' charges, and gives any maximum of the density on a bond between two like atoms of a non-metal or metalloid to those atoms.", "Electrons between the atoms, as in an electride, count as an atom's unless the density has a maximum there."], "structure": {"cell": {"a": 3.969, "b": 24.815, "c": 4.13}, "sites": [["Ca", "2a", 0, 0, 0], ["Ca", "4j", 0, 0.3175, 0.5], ["Ni", "4i", 0, 0.1289, 0], ["Si", "2c", 0.5, 0, 0.5], ["Si", "4i", 0, 0.222, 0], ["Si", "4i", 0, 0.4139, 0], ["Si", "4j", 0, 0.086, 0.5]], "relaxed_in": "r²SCAN", "starting_structure": "a calculated one from the Alexandria database"}, "values": {"mean_charges_e": {"Ca": 1.32, "Ni": -0.85, "Si": -0.32}, "charges_of_unlike_sites_e": {"Ca1": 1.24, "Ca2": 1.36, "Si1": -0.4, "Si2": -0.7, "Si3": -0.08, "Si4": -0.16}, "mean_basin_volumes_Å3": {"Ca": 12.4, "Ni": 15.6, "Si": 19.3}}, "ground_state": {"method": "r²SCAN", "program": "our DFT code", "energy_above_hull_meV_per_atom": 138, "magnetic_order": "none"}, "run_times": {"this_property": ["Our DFT code, r²SCAN single point with Bader charges (12 atoms, 560 k-points): 17 s on 16 vCPUs (Intel Xeon)."]}}